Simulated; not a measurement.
{"material": "Zn(0001) on CaWO₄(001) (scheelite structure)", "family": "metal films on oxides and halides", "design": {"metal": "Zn(0001)", "substrate": "CaWO4(001)"}, "interface": "Zn(0001) on CaWO₄(001) (scheelite structure)", "metal_structure": "hcp", "model": "A clean film on a clean face, at 0 K. It is strained to a common cell with at least six of its atoms to a layer, and never to a smaller one or a multiple of that, even where the two lattices match, so it usually meets the face at many different sites. The work of adhesion is the work to part them, or twice the metal's surface energy if that is less. The contact angle follows from it by the Young–Dupré equation.", "method": "r²SCAN+rVV10 with PAW at 450 eV, in the DFT code. The learned potential PET-MAD searched for the face's reconstruction and the film's placing, and DFT relaxed the lowest that it found, with the ceramic's lower half held and the film's outer layers rigid. There is no dipole correction. Each material's crystal and surface energy, and an insulator's band edges, were calculated once beforehand, and aren't among this design's timed runs.", "check_against_measurements": {"summary": "The work of adhesion was compared with published wetting, mostly read at second hand (Harding 1970, Ogino 1973, Li 1992, Gladkikh 2015, and others). Nearly all is of liquid drops, whose works were divided by 0.78, the median ratio of the liquids' measured tensions to the calculated surface energies. On 46 pairs, changes were 0.73 J/m² off, against 0.84 for predicting none, but changes of substrate alone were no better than predicting none, and Fe, Co and Ni on silica came out about 1 J/m² too low. So the least change is supported only for a change of metal. A single contact angle, fitted to all pairs, does better, at 0.60. Pairs that reacted in the laboratory were left out, though some are allowed here, such as Ti on MgO. The angle was not scored, and the height and the barrier are unchecked. Three pairs that were found later, on Y₂O₃ and BaTiO₃, were missed by 0.4 to 0.6 J/m², and leave those figures nearly as they are. Only 16 of the listed crystals were compared, so the rest are unchecked, as are films of Sb, Bi and compounds.", "properties": {"work of adhesion": {"bar": "missed, with an error in a change of 0.73 J/m² where at most 0.45 was allowed, and 73% of signs right where 80% were needed", "least_change_taken_as_resolved": "0.8 J/m²"}}, "failed": {"a work of adhesion's change between two substrates": "an error in a change of 0.68 J/m², against a bar of 0.45 and 0.60 for predicting no change"}}, "warnings": ["There is no Hubbard U, and no spin unless the metal is a magnet, so electrons that pass to the oxide's cations are poorly described."], "work_of_adhesion_J_per_m2": 0.37, "work_to_part_J_per_m2": 0.37, "work_to_part_before_sides_relax_J_per_m2": 0.41, "work_to_part_by_PET_MAD_J_per_m2": 0.25, "given_back_as_sides_relax_J_per_m2": {"film": 0.03, "ceramic": 0.01}, "contact_angle_degrees": 111, "metal_surface_energy_J_per_m2": 0.58, "ceramic_surface_energy_mean_of_both_faces_J_per_m2": 0.75, "first_layer_above_highest_ceramic_atom_angstrom": 2.71, "first_layer_to_nearest_ceramic_atom": {"Zn–O": {"least_angstrom": 2.46, "mean_angstrom": 3.11, "film_atoms": 14, "film_atoms_near_the_least": 3, "near_means_within_angstrom": 0.35}, "Zn–Ca": {"least_angstrom": 3.76, "mean_angstrom": 4.22, "film_atoms": 14, "film_atoms_near_the_least": 5, "near_means_within_angstrom": 0.35}, "Zn–W": {"least_angstrom": 3.85, "mean_angstrom": 4.32, "film_atoms": 14, "film_atoms_near_the_least": 7, "near_means_within_angstrom": 0.35}}, "in_the_top_angstrom_of_a_cell_of_the_bare_face": "2 O", "area_angstrom2": 81.6, "film_principal_strains": [0.0336, -0.0492], "angle_as_laid_between_film_shortest_in_plane_bond_and_face_shortest_repeat_degrees": 0.0, "k_mesh": [5, 2, 1], "electron_barrier_with_HSE06_edges_eV": 1.06, "ceramic_HSE06_gap_on_its_mesh_eV": 5.69, "barrier_range_over_the_middle_atoms_eV": 0.2, "barrier_definition": "The bulk's HSE06 conduction edge, lined up on the electrostatic potential at the slab's middle atoms, less the slab's r²SCAN+rVV10 Fermi level. The range is the span of those atoms' line-ups. That span is between single sites of a thin, relaxed slab, and isn't the mean's error. In 173 test designs the innermost atoms alone moved the mean by at most about 0.25 eV.", "bulk_HSE06_and_r2SCAN_edges_seconds_on_16_CPUs": 57, "crystals": ["CaWO₄ is indexed in I41/a, with a = 5.217 Å, c = 11.261 Å, as DFT relaxed it. It started from the Crystallography Open Database's entry 9009627, which PET-MAD relaxed first."], "structure_relaxed_by_PET_MAD": {"cell_angstrom": [[5.217, 0.0, 0.0], [0.0, 15.65, 0.0], [0.0, 0.0, 31.461]], "elements": ["O", "O", "O", "O", "O", "O", "Ca", "Ca", "Ca", "W", "W", "W", "O", "O", "O", "O", "O", "O", "O", "O", "O", "O", "O", "O", "Ca", "Ca", "Ca", "W", "W", "W", "O", "O", "O", "O", "O", "O", "O", "O", "O", "O", "O", "O", "Ca", "Ca", "Ca", "W", "W", "W", "O", "O", "O", "O", "O", "O", "O", "O", "O", "O", "O", "O", "Ca", "Ca", "Ca", "W", "W", "W", "O", "O", "O", "O", "O", "O", "Zn", "Zn", "Zn", "Zn", "Zn", "Zn", "Zn", "Zn", "Zn", "Zn", "Zn", "Zn", "Zn", "Zn", "Zn", "Zn", "Zn", "Zn", "Zn", "Zn", "Zn", "Zn", "Zn", "Zn", "Zn", "Zn", "Zn", "Zn", "Zn", "Zn", "Zn", "Zn", "Zn", "Zn", "Zn", "Zn", "Zn", "Zn", "Zn", "Zn", "Zn", "Zn", "Zn", "Zn", "Zn", "Zn", "Zn", "Zn", "Zn", "Zn", "Zn", "Zn", "Zn", "Zn", "Zn", "Zn"], "positions_angstrom": [[4.069, 0.885, 5.5], [4.069, 6.101, 5.5], [4.069, 11.318, 5.5], [1.153, 4.341, 5.501], [1.153, 9.557, 5.501], [1.153, 14.774, 5.501], [2.61, 2.612, 6.505], [2.61, 7.829, 6.505], [2.61, 13.045, 6.505], [0.002, 0.004, 6.503], [0.002, 5.221, 6.503], [0.002, 10.437, 6.503], [4.304, 3.931, 7.402], [4.304, 9.147, 7.402], [4.304, 14.364, 7.402], [0.915, 1.295, 7.402], [0.915, 6.512, 7.402], [0.915, 11.728, 7.402], [3.473, 1.25, 8.287], [3.473, 6.466, 8.287], [3.473, 11.683, 8.287], [1.745, 3.975, 8.285], [1.745, 9.191, 8.285], [1.745, 14.408, 8.285], [0.001, 2.611, 9.237], [0.001, 7.827, 9.237], [0.001, 13.044, 9.237], [2.61, 0.003, 9.245], [2.61, 5.219, 9.245], [2.61, 10.436, 9.245], [3.867, 4.403, 10.221], [3.867, 9.62, 10.221], [3.867, 14.836, 10.221], [1.349, 0.814, 10.221], [1.349, 6.03, 10.221], [1.349, 11.247, 10.221], [1.344, 3.424, 11.162], [1.349, 8.648, 11.181], [1.344, 13.846, 11.168], [3.878, 1.793, 11.162], [3.877, 7.018, 11.166], [3.879, 12.222, 11.189], [0.001, -0.001, 12.06], [-0.0, 5.212, 12.059], [0.008, 10.434, 12.085], [2.61, 2.607, 12.107], [2.619, 7.833, 12.121], [2.609, 13.042, 12.124], [1.758, 1.366, 13.087], [1.754, 6.593, 13.091], [1.781, 11.795, 13.126], [3.459, 3.841, 13.101], [3.466, 9.068, 13.122], [3.472, 14.275, 13.101], [0.864, 3.93, 14.024], [0.872, 9.151, 14.069], [0.886, 14.365, 13.99], [4.345, 1.294, 14.03], [4.352, 6.491, 13.997], [4.388, 11.71, 14.105], [2.61, 0.005, 14.874], [2.615, 5.205, 14.861], [2.627, 10.422, 14.899], [0.004, 2.608, 14.895], [0.032, 7.777, 14.888], [0.03, 13.076, 14.911], [1.207, 1.772, 15.873], [1.231, 6.924, 15.853], [1.266, 12.311, 15.96], [4.035, 3.454, 15.942], [4.059, 8.555, 15.975], [4.065, 13.947, 15.884], [1.423, 8.119, 18.805], [4.024, 8.19, 18.177], [2.877, 10.378, 18.817], [1.717, 12.55, 18.108], [5.504, 10.359, 18.825], [4.338, 12.582, 18.856], [3.276, 14.822, 18.62], [2.178, 17.08, 18.613], [5.916, 14.798, 18.8], [4.765, 17.094, 18.863], [3.724, 19.307, 18.111], [2.583, 21.521, 18.699], [6.307, 19.338, 18.78], [5.14, 21.59, 18.789], [2.751, 7.342, 21.126], [5.34, 7.346, 21.24], [4.206, 9.559, 21.153], [3.105, 11.814, 21.245], [1.604, 9.576, 21.188], [5.737, 11.834, 21.187], [4.589, 14.055, 21.139], [3.482, 16.295, 21.229], [1.996, 14.046, 21.178], [6.106, 16.289, 21.134], [4.986, 18.535, 21.221], [3.854, 20.755, 21.169], [2.398, 18.534, 21.114], [6.47, 20.755, 21.131], [1.52, 8.132, 23.59], [4.128, 8.132, 23.59], [3.01, 10.368, 23.59], [1.892, 12.603, 23.59], [5.618, 10.368, 23.59], [4.501, 12.603, 23.59], [3.383, 14.839, 23.59], [2.265, 17.075, 23.59], [5.991, 14.839, 23.59], [4.873, 17.075, 23.59], [3.756, 19.31, 23.59], [2.638, 21.546, 23.59], [6.364, 19.31, 23.59], [5.246, 21.546, 23.59], [2.762, 7.387, 25.961], [5.37, 7.387, 25.961], [4.252, 9.622, 25.961], [3.134, 11.858, 25.961], [1.644, 9.622, 25.961], [5.743, 11.858, 25.961], [4.625, 14.094, 25.961], [3.507, 16.33, 25.961], [2.017, 14.094, 25.961], [6.115, 16.33, 25.961], [4.998, 18.565, 25.961], [3.88, 20.801, 25.961], [2.389, 18.565, 25.961], [6.488, 20.801, 25.961]]}, "structure_relaxed_by_DFT": {"cell_angstrom": [[5.217, 0.0, 0.0], [0.0, 15.65, 0.0], [0.0, 0.0, 31.461]], "elements": ["O", "O", "O", "O", "O", "O", "Ca", "Ca", "Ca", "W", "W", "W", "O", "O", "O", "O", "O", "O", "O", "O", "O", "O", "O", "O", "Ca", "Ca", "Ca", "W", "W", "W", "O", "O", "O", "O", "O", "O", "O", "O", "O", "O", "O", "O", "Ca", "Ca", "Ca", "W", "W", "W", "O", "O", "O", "O", "O", "O", "O", "O", "O", "O", "O", "O", "Ca", "Ca", "Ca", "W", "W", "W", "O", "O", "O", "O", "O", "O", "Zn", "Zn", "Zn", "Zn", "Zn", "Zn", "Zn", "Zn", "Zn", "Zn", "Zn", "Zn", "Zn", "Zn", "Zn", "Zn", "Zn", "Zn", "Zn", "Zn", "Zn", "Zn", "Zn", "Zn", "Zn", "Zn", "Zn", "Zn", "Zn", "Zn", "Zn", "Zn", "Zn", "Zn", "Zn", "Zn", "Zn", "Zn", "Zn", "Zn", "Zn", "Zn", "Zn", "Zn", "Zn", "Zn", "Zn", "Zn", "Zn", "Zn", "Zn", "Zn", "Zn", "Zn", "Zn", "Zn"], "positions_angstrom": [[4.069, 0.885, 5.5], [4.069, 6.101, 5.5], [4.069, 11.318, 5.5], [1.153, 4.341, 5.501], [1.153, 9.557, 5.501], [1.153, 14.774, 5.501], [2.61, 2.612, 6.505], [2.61, 7.829, 6.505], [2.61, 13.045, 6.505], [0.002, 0.004, 6.503], [0.002, 5.221, 6.503], [0.002, 10.437, 6.503], [4.304, 3.931, 7.402], [4.304, 9.147, 7.402], [4.304, 14.364, 7.402], [0.915, 1.295, 7.402], [0.915, 6.512, 7.402], [0.915, 11.728, 7.402], [3.473, 1.25, 8.287], [3.473, 6.466, 8.287], [3.473, 11.683, 8.287], [1.745, 3.975, 8.285], [1.745, 9.191, 8.285], [1.745, 14.408, 8.285], [0.001, 2.611, 9.237], [0.001, 7.827, 9.237], [0.001, 13.044, 9.237], [2.61, 0.003, 9.245], [2.61, 5.219, 9.245], [2.61, 10.436, 9.245], [3.867, 4.403, 10.221], [3.867, 9.62, 10.221], [3.867, 14.836, 10.221], [1.349, 0.814, 10.221], [1.349, 6.03, 10.221], [1.349, 11.247, 10.221], [1.38, 3.431, 11.103], [1.384, 8.65, 11.11], [1.38, 13.865, 11.091], [3.842, 1.786, 11.098], [3.838, 7.004, 11.097], [3.843, 12.22, 11.114], [0.005, 0.001, 12.059], [0.0, 5.215, 12.062], [0.008, 10.435, 12.077], [2.612, 2.607, 12.097], [2.616, 7.826, 12.104], [2.608, 13.05, 12.099], [1.721, 1.372, 13.048], [1.712, 6.591, 13.048], [1.738, 11.802, 13.058], [3.502, 3.84, 13.057], [3.512, 9.061, 13.058], [3.52, 14.272, 13.05], [0.923, 3.913, 13.896], [0.939, 9.129, 13.904], [0.957, 14.338, 13.848], [4.291, 1.309, 13.887], [4.284, 6.521, 13.866], [4.328, 11.725, 13.94], [2.621, -0.005, 14.854], [2.609, 5.221, 14.855], [2.628, 10.429, 14.876], [-0.002, 2.609, 14.759], [0.009, 7.809, 14.743], [0.041, 13.054, 14.758], [1.146, 1.746, 15.773], [1.146, 6.935, 15.763], [1.221, 12.248, 15.801], [4.064, 3.464, 15.805], [4.08, 8.641, 15.798], [4.129, 13.945, 15.771], [1.444, 8.111, 18.55], [4.051, 8.132, 18.398], [2.916, 10.36, 18.623], [1.785, 12.579, 18.318], [5.533, 10.347, 18.574], [4.396, 12.578, 18.602], [3.292, 14.821, 18.542], [2.195, 17.07, 18.514], [5.912, 14.822, 18.587], [4.792, 17.065, 18.612], [3.714, 19.296, 18.229], [2.589, 21.523, 18.577], [6.312, 19.312, 18.587], [5.179, 21.542, 18.544], [2.724, 7.35, 20.902], [5.323, 7.351, 20.936], [4.2, 9.58, 20.914], [3.078, 11.822, 20.95], [1.59, 9.582, 20.947], [5.703, 11.826, 20.915], [4.566, 14.057, 20.913], [3.457, 16.296, 20.947], [1.965, 14.051, 20.931], [6.076, 16.296, 20.92], [4.954, 18.536, 20.936], [3.841, 20.76, 20.923], [2.365, 18.537, 20.889], [6.448, 20.766, 20.918], [1.468, 8.112, 23.265], [4.076, 8.112, 23.265], [2.958, 10.348, 23.265], [1.841, 12.583, 23.265], [5.567, 10.348, 23.265], [4.449, 12.583, 23.265], [3.331, 14.819, 23.265], [2.213, 17.054, 23.265], [5.939, 14.819, 23.265], [4.822, 17.054, 23.265], [3.704, 19.29, 23.265], [2.586, 21.526, 23.265], [6.312, 19.29, 23.265], [5.194, 21.526, 23.265], [2.71, 7.367, 25.635], [5.318, 7.367, 25.635], [4.2, 9.602, 25.635], [3.083, 11.838, 25.635], [1.592, 9.602, 25.635], [5.691, 11.838, 25.635], [4.573, 14.074, 25.635], [3.455, 16.309, 25.635], [1.965, 14.074, 25.635], [6.064, 16.309, 25.635], [4.946, 18.545, 25.635], [3.828, 20.781, 25.635], [2.337, 18.545, 25.635], [6.436, 20.781, 25.635]]}, "run_times": ["search of a film's placings with PET-MAD (128 atoms): 147 s on 16 vCPUs (AMD EPYC).", "r²SCAN+rVV10 relaxation of a slab, 5 runs (56 to 128 atoms): 84 to 593 s each on 16 vCPUs (AMD EPYC, Intel Xeon).", "r²SCAN+rVV10 levels of a slab (128 atoms): 94 s on 16 vCPUs (AMD EPYC)."]}